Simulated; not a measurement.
{"formula": "Sc5Zr2", "space_group": "C2/c", "property": "relaxed structure and formation energy", "method": {"name": "r²SCAN", "program": "dft", "known_error": "On alloys and other crystals with few anions or none in our tests, it missed measured formation enthalpies by 0.05 eV per atom and volumes by 1.5% on average."}, "notes": ["A learned potential took the relaxation's first steps, and DFT finished it. No distortion of lower symmetry was looked for, except any that an order of spins or orbitals brings, so the crystal may be unstable against one.", "The hull is built from a list of measured and predicted phases of these elements, in the same method. Most of those were relaxed by a learned potential and then loosely by DFT, which in a few left the potential's cell as it was.", "In our tests the cohesive energies of 22 transition metals missed by 0.4 eV per atom on average, and a compound carries its elements' errors in proportion.", "The states at the Fermi level are averaged over about 0.1 eV.", "A label such as Sc1 counts that element's sites, in the structure's order.", "Our list of phases has no other structure of this formula, so none was compared."], "caution": "Some of these results are doubtful; see the notes after them.", "structure": {"cell": {"a": 14.315, "b": 5.718, "c": 8.357, "beta": 95.43}, "sites": [["Sc", "4e", 0, 0.1617, 0.25], ["Sc", "8f", 0.1397, 0.1661, 0.9609], ["Sc", "8f", 0.2164, 0.3313, 0.3256], ["Zr", "8f", 0.0682, 0.3352, 0.605]], "relaxed_in": "r²SCAN", "before_relaxation": {"source": "a guess, made by putting other elements into another crystal's structure, and relaxing or resizing it with learned potentials", "space_group": "C2/c", "cell": {"a": 14.3, "b": 5.737, "c": 8.405, "beta": 95.91}, "sites": [["Sc", "4e", 0, 0.1657, 0.25], ["Sc", "8f", 0.1388, 0.169, 0.9604], ["Sc", "8f", 0.2157, 0.3312, 0.3234], ["Zr", "8f", 0.0693, 0.3363, 0.6055]]}}, "values": {"formation_energy_eV_per_atom": 0.009, "energy_above_hull_meV_per_atom": 15, "cohesive_energy_eV_per_atom": 4.49, "band_gap_eV": 0.0, "states_at_fermi_level_per_eV_per_atom": 0.95, "unenhanced_sommerfeld_coefficient_mJ_per_K2_per_mol_of_atoms": 2.25, "density_g_per_cm3": 3.97, "volume_Å3_per_atom": 24.32, "magnetic_order": "antiferromagnetic", "kind_of_order_is_decided_in_this_method": false, "net_moment_μB_per_formula_unit": 0.0, "dimensions_of_bonding": 3, "is_polar": false, "nearest_neighbours_Å": {"Sc–Sc": 3.12, "Sc–Zr": 3.13}, "neighbours": {"Sc1": "6 Sc (2 at 3.15, 2 at 3.25 and 2 at 3.28 Å) and 6 Zr (2 at 3.19, 2 at 3.27 and 2 at 3.30 Å) [anticuboctahedron]", "Sc2": "4 Zr at 3.13 to 3.31 Å and 8 Sc at 3.15 to 3.31 Å [anticuboctahedron]", "Sc3": "9 Sc at 3.12 to 3.31 Å and 3 Zr (1 at 3.23, 1 at 3.29 and 1 at 3.30 Å) [anticuboctahedron]", "Zr": "10 Sc at 3.13 to 3.31 Å and 2 Zr at 3.13 and 3.25 Å [anticuboctahedron]"}, "lowest_mixture_of_other_formulas": [{"formula": "Sc", "share_of_atoms": 0.679}, {"formula": "ScZr8", "space_group": "P6/mmm", "share_of_atoms": 0.321, "formation_energy_eV_per_atom": -0.02, "structure_is_by_analogy": true}], "energy_above_that_mixture_meV_per_atom": 15}, "notes_on_the_results": {"notes": ["The formation energy is relative to hcp Sc (ferromagnetic in r²SCAN, unlike the real metal; the moments lower it by about 40 meV per atom) and ω-Zr (lower in r²SCAN than its usual form).", "The relaxed crystal is itself among the listed phases, one built by analogy with a form of Sc₅P₂.", "The magnetic order is undecided, since the lowest states are too close to rank with confidence. DFT often gives a metal weak moments that the real one lacks, so this one's may not be real."]}, "run_times": {"relaxation_and_ground_state": ["The learned potential PET-MAD, first guess at the structure, which DFT may not use (14 atoms): 11 s on 4 vCPUs (AMD EPYC).", "r²SCAN single point (14 atoms, 30 k-points, spin-polarised): 24 s on 4 vCPUs (AMD EPYC).", "r²SCAN single point, 20 runs: from 14 s (14 atoms, 162 k-points, light settings) to 7.4 min (28 atoms, 144 k-points, spin-polarised) on 16 vCPUs, summing to 53 min.", "r²SCAN relaxation, 2 runs (spin-polarised): 2.6 min (14 atoms, 120 k-points, 5 steps) and 12 min (28 atoms, 60 k-points, 6 steps) on 16 vCPUs (AMD EPYC).", "r²SCAN single point with band energies (28 atoms, 144 k-points, bands at 124 k-points, spin-polarised): 11 min on 16 vCPUs (AMD EPYC).", "Together these used 21 vCPU-hours."]}}